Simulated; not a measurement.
{"formula": "Cd2VCl6", "space_group": "R-3", "property": "band gap", "method": {"name": "HSE06, without phonons or spin–orbit coupling", "program": "dft", "known_error": "In our tests on 44 magnetic insulators of 3d metals, HSE06 missed the measured gap, mostly an edge of absorption, by 0.7 eV on average, and was usually too wide."}, "notes": ["Whether the gap is direct is judged in the zone of the magnetic cell, which is twice as large as the crystal's primitive cell and folds its bands.", "Excitations within a partly filled d shell can absorb light far below this gap.", "The remaining notes are on the crystal's structure and ground state.", "r²SCAN+U+rVV10 can choose the wrong magnetic order, or give one to a crystal that really has none."], "structure": {"cell": {"a": 6.434, "c": 17.852}, "sites": [["Cd", "6c", 0, 0, 0.1901], ["V", "3a", 0, 0, 0], ["Cl", "18f", 0.0215, 0.3192, 0.084]], "relaxed_in": "r²SCAN+U+rVV10 (U = 1 eV on V)", "starting_structure": "a calculated one from the Alexandria database"}, "values": {"band_gap_eV": 3.09, "gap_type": "indirect", "least_direct_gap_eV": 3.15, "sizes_of_the_largest_moments_within_atomic_spheres_μB": {"V": 2.49}}, "ground_state": {"method": "r²SCAN+U+rVV10", "program": "dft", "energy_above_hull_meV_per_atom": 48, "band_gap_eV": 2.3, "magnetic_order": "antiferromagnetic"}, "run_times": {"this_property": ["HSE06 single point with band energies (18 atoms, 18 k-points, bands at 7 k-points, spin-polarised): 3.9 min on 16 vCPUs (Intel Xeon)."]}}